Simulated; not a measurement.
{"material": "amorphous Si₇₂Sc₂₈ oxynitride with 28% N", "family": "silicate, aluminate and oxynitride glasses", "design": {"Al": 0, "Mg": 0, "Sr": 0, "La": 0, "Y": 0, "Sc": 28, "Ta": 0, "Ti": 0, "nitrogen": 28}, "nominal_atomic_percent": {"Si": 27.36, "Sc": 10.64, "O": 44.64, "N": 17.36}, "method": "A learned potential (a NEP fitted to r²SCAN) cooled 16 melts of about 400 atoms from 4060 K at 7 K/ps in LAMMPS. Anions were kept from pairing in the melts, and any percentage of N in the name is of the anions. The densities and neighbours are the potential's, at 300 K, over the 16 that stayed amorphous. The mean coordination counts the anions around a cation, which lie within 2.75 Å of Sc and 2.1 Å of Si, or 0.1 Å more for nitrogen. The neighbours are counted in the same way. The rest are means over small cells, which the potential quenched faster. r²SCAN in the DFT code relaxed the atoms without spin, in a cell whose volume the potential had set, and HSE06 was run on the result. A gap lies between a cell's highest filled and lowest empty levels at Γ, so tail and defect states count. The formation energy is from the elements' crystals and O₂ and N₂ molecules, with no correction. The quench is many orders of magnitude faster than any real melt's, and the glass has no hydrogen or pores, so a deposited film may be denser or lighter. This composition may crystallise, unmix or lose nitrogen when it is really melted.", "check_against_measurements": {"summary": "This method's density was compared with 56 measurements on bulk silicate, aluminate and oxynitride glasses, of which 23 were new after the potential's last refit. It was 4% low on average and 11% low at worst, in the only glass with Ta, and a change between two glasses was off by 3.7% (root mean square). Only one glass had Ti, and every one with nitrogen also had Mg, Sr, Sc, Y or La. The number density is the same quantity over the known mean mass, so it has the same errors. No deposited film was compared, and nor was any gap, formation energy or coordination number.", "properties": {"density": {"bar": "met", "least_change_taken_as_resolved": "8%"}, "number density": {"bar": "met", "least_change_taken_as_resolved": "8%"}}}, "density_g_per_cm3": {"mean": 2.865, "standard_error": 0.012}, "atoms_per_nm3": {"mean": 78.266, "standard_error": 0.324}, "mean_coordination": {"mean": 4.424, "standard_error": 0.01}, "formation_energy_ev_per_atom": {"mean": -2.527, "standard_error": 0.017}, "r2scan_gap_ev": {"mean": 3.158, "standard_error": 0.07}, "hse06_gap_ev": {"mean": 4.305, "standard_error": 0.058}, "each_glass_density_g_per_cm3": [2.855, 2.888, 2.912, 2.852, 2.766, 2.889, 2.88, 2.807, 2.842, 2.89, 2.787, 2.875, 2.867, 2.957, 2.91, 2.855], "neighbours": {"Sc": {"O": {"number": 4.112, "distance_angstrom": 2.169}, "N": {"number": 1.392, "distance_angstrom": 2.25}}, "Si": {"O": {"number": 2.492, "distance_angstrom": 1.644}, "N": {"number": 1.512, "distance_angstrom": 1.725}}}, "small_cells": {"asked": 6, "relaxed": 6, "with_hse06": 6, "whose_relaxation_ended_early": 0, "with_crystalline_order": 0}, "run_times": ["a learned potential's quench at 7 K/ps in LAMMPS, 4 melts to a run, 4 runs (400 atoms): 3,137 to 3,172 s each on 4 vCPUs (Intel Xeon).", "a learned potential's quench of 6 small cells in LAMMPS (79 atoms): 176 s on 4 vCPUs (Intel Xeon).", "r²SCAN relaxation, 6 runs (79 atoms): 30 to 69 s each on 16 vCPUs (Intel Xeon).", "r²SCAN single point, 6 runs (79 atoms): 5 to 13 s each on 16 vCPUs (AMD EPYC, Intel Xeon).", "HSE06 single point, 6 runs (79 atoms): 11 to 38 s each on 16 vCPUs (AMD EPYC, Intel Xeon)."]}